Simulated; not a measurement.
{"material": "amorphous SiO₂/largely crystalline HfO₂ with an oxide layer of 50% Lu and 50% Sr", "family": "dipole layers between amorphous silica and largely crystalline hafnia", "design": {"dopant": "Sr", "codopant": "Lu", "share": 50}, "added_cations_1e14_per_cm2": {"Lu": 3.63, "Sr": 3.63}, "method": "Learned potentials made this structure. NEP89 quenched the two films, and PET-MAD relaxed them, and then, with every mass set to 25 u, melted the middle of the stack at 5000 K, held it at 3200 K for 4.5 ps, cooled it to 1400 K in 9 ps and then to 100 K, and relaxed it. r²SCAN at 500 eV (PAW, Γ point, dipole correction) then relaxed it for up to 12 steps, towards 0.12 eV/Å. Atoms tagged 0 stayed where the potentials put them, and those tagged 2 moved as one body. The undoped stacks' and crystalline oxides' values were calculated beforehand in the DFT code, with the same PAW files. A threshold shift is the vacuum step of a blank, which is the same stack with a layer of HfO₂, less this stack's.", "check_against_measurements": "This method missed its check: for six elements, differences between mean shifts were 0.32 V off, where 0.25 was allowed and predicting no change gives 0.44. That supports a large change's direction, and not its size. The other quantities are unchecked. No measured shift was compared for Lu. Measured with Sr alone, in other stacks: the most negative of five caps of unknown dose (Kirsch et al., Applied Physics Letters, 2008), whose shifts were 0.25 to 0.6 V in size (Sivasubramani et al., VLSI Symposium 2007).", "limits": "There is no silicon channel, gate metal or fixed charge, and the layer was put at the interface by hand. The potentials have no explicit long-range electrostatics. PET-MAD's energies favour large dipoles more than r²SCAN's do, so it probably exaggerates differences between layers. The slab's free faces can set its gap. The melt's height is fixed by an assumed volume for each oxide, which the added thickness mostly repeats.", "note": "This is one small glass. Its step scatters from glass to glass by 0.6 to 1.2 V, depending on the layer, so only the mean of many is a prediction. A state's shares are as the DFT code divides it among the atoms, and another division would give other shares.", "zero_of_the_shifts": "The blank only adds HfO₂ to HfO₂, which should shift nothing, yet its vacuum step lies 0.26 ± 0.05 V from that of the stack with no layer, for an unknown cause. So the zero of these shifts is unsure by about that much, and those from the blank were mostly more negative than the measured ones.", "threshold_shift_of_all_cells_V": {"mean": -0.801, "standard_error": 0.08, "cells": 128, "mean_from_the_stack_with_no_layer": -0.537}, "r2SCAN": {"vacuum_step_hafnia_less_silica_eV": -0.874, "slab_gap_eV": 4.336, "highest_filled_state_shares": {"O": 0.94, "Si": 0.0, "Hf": 0.04, "Lu": 0.01, "Sr": 0.01}, "lowest_empty_state_shares": {"O": 0.64, "Si": 0.08, "Hf": 0.11, "Lu": 0.08, "Sr": 0.09}, "threshold_shift_V": -0.477, "largest_force_left_eV_per_angstrom": 0.049, "dopants": {"Lu": {"effective_coordination_number": 4.61, "oxygen_bond_angstrom": 2.181, "share_of_its_oxygens_on_Si": 0.56, "share_of_its_oxygens_on_Hf": 0.5}, "Sr": {"effective_coordination_number": 4.53, "oxygen_bond_angstrom": 2.493, "share_of_its_oxygens_on_Si": 0.38, "share_of_its_oxygens_on_Hf": 0.62}}, "Si_O_Si_bridges": 42, "oxygens_on_one_Si": 12, "O_O_bonds": 0}, "structure_from_the_learned_potentials": {"cell_angstrom": [10.5, 10.5, 29.0], "elements": "O O O O Si O O Si O Si O Si O O O O O Si Si O O Si Si Si O Si O O O Si O O O Si Si O O O Si O Si O O Si O Si O O Si O O O O O Si O O O O O O Si O Si Si O O O Si O O Si O O Hf O O O O O Hf O Hf Hf O O O Hf Hf O Hf Hf O O Hf Hf O O O O O O O O O Hf O O Hf Hf O O O O O O O Hf O O O Hf Hf Hf O Hf Hf O O O Hf O O O Hf O O O Hf O Hf O Hf O Lu Sr O Sr O O Sr Sr O O O Lu Lu Lu O O O O", "tags": "111010101100111010101010011111110101000001110000000000011001110011110001112212122212112122222111111122121221212212112121112111222212211221112122111111111111111111", "positions_angstrom": [[2.127, 7.148, 9.816], [7.448, 7.66, 9.941], [9.433, 3.822, 10.978], [5.884, 2.443, 5.528], [9.797, 2.262, 10.738], [0.564, 1.267, 5.443], [4.932, 3.037, 11.302], [8.22, 1.629, 8.328], [9.169, 5.997, 9.185], [2.451, 5.635, 10.256], [4.979, 0.571, 7.294], [3.121, 4.092, 7.711], [6.38, 8.013, 12.263], [0.785, 9.349, 10.001], [0.651, 6.806, 13.686], [8.508, 2.124, 5.288], [8.511, 6.571, 14.243], [9.2, 8.319, 5.905], [1.768, 8.541, 9.025], [8.0, 7.351, 5.299], [5.466, 0.705, 10.028], [5.835, 0.018, 8.546], [6.249, 7.109, 10.958], [1.862, 1.843, 8.805], [3.276, 1.653, 5.659], [4.442, 8.116, 8.872], [8.486, 1.764, 9.902], [3.263, 4.926, 9.063], [3.308, 0.896, 11.749], [1.102, 6.223, 15.187], [0.957, 5.055, 10.442], [9.463, 6.334, 11.752], [7.012, 6.582, 7.576], [9.856, 5.364, 10.529], [3.934, 6.487, 6.198], [3.272, 9.215, 9.063], [9.583, 1.3, 7.525], [5.411, 6.386, 5.504], [4.66, 1.943, 6.478], [0.157, 7.94, 5.256], [6.974, 6.236, 5.975], [2.338, 2.575, 13.729], [3.254, 1.975, 9.54], [4.87, 4.601, 11.901], [1.915, 0.639, 7.714], [9.534, 1.0, 5.921], [1.792, 3.168, 7.843], [2.84, 7.321, 5.339], [8.152, 7.243, 8.536], [7.395, 0.229, 8.14], [2.162, 9.77, 5.453], [4.149, 7.168, 7.64], [7.429, 4.682, 5.657], [3.195, 5.057, 6.423], [1.643, 8.293, 5.836], [1.802, 0.005, 13.707], [4.817, 7.347, 10.22], [9.048, 9.944, 5.654], [7.467, 2.858, 7.57], [6.12, 5.496, 11.288], [3.4, 5.282, 11.539], [4.288, 1.674, 10.7], [4.41, 3.12, 7.567], [1.981, 0.748, 6.068], [2.978, 1.112, 13.354], [0.657, 1.904, 9.9], [5.76, 8.946, 8.5], [9.868, 1.321, 12.081], [7.337, 3.072, 5.962], [9.196, 7.953, 7.508], [1.437, 8.235, 7.433], [9.618, 7.113, 13.183], [2.645, 5.697, 15.214], [0.519, 8.605, 20.104], [2.262, 0.541, 23.316], [0.509, 6.939, 23.74], [9.535, 8.746, 12.84], [2.265, 9.788, 21.732], [2.452, 0.804, 17.945], [5.763, 9.795, 21.728], [9.261, 0.542, 23.314], [5.762, 7.268, 21.929], [9.29, 9.896, 19.666], [5.762, 0.545, 23.313], [7.536, 3.375, 19.994], [7.815, 3.141, 16.182], [5.762, 2.018, 21.923], [5.138, 0.334, 15.748], [7.513, 8.382, 22.212], [7.513, 4.499, 23.685], [5.762, 5.794, 23.317], [0.514, 3.127, 22.214], [4.013, 4.498, 23.689], [0.567, 3.388, 20.057], [7.407, 2.403, 18.016], [0.71, 2.103, 18.197], [5.986, 8.667, 18.012], [4.134, 5.864, 19.468], [5.716, 3.544, 18.112], [2.305, 3.382, 18.073], [0.512, 4.497, 23.685], [9.263, 7.263, 21.919], [9.259, 8.626, 18.086], [7.515, 6.942, 23.739], [7.517, 8.692, 20.105], [7.513, 3.131, 22.211], [2.262, 7.26, 21.926], [7.372, 5.934, 19.602], [4.011, 8.38, 22.216], [9.332, 4.646, 19.605], [7.512, 9.749, 23.687], [0.511, 9.747, 23.683], [5.784, 0.922, 17.702], [2.262, 2.01, 21.924], [0.406, 0.626, 19.507], [4.021, 8.744, 20.012], [4.01, 6.94, 23.744], [4.04, 2.192, 18.28], [9.263, 2.013, 21.924], [9.401, 3.143, 18.175], [3.991, 3.381, 20.084], [2.274, 4.829, 19.571], [4.012, 3.131, 22.214], [5.71, 4.751, 19.717], [6.879, 6.444, 16.672], [2.409, 9.994, 19.617], [2.262, 5.791, 23.318], [5.762, 4.546, 21.73], [4.012, 1.69, 23.74], [4.013, 9.748, 23.689], [5.827, 9.985, 19.489], [7.511, 1.692, 23.738], [9.26, 9.791, 21.729], [4.18, 0.715, 19.724], [7.589, 7.422, 18.271], [9.263, 4.54, 21.728], [0.512, 1.688, 23.743], [0.421, 5.907, 19.919], [0.501, 7.289, 18.354], [1.94, 8.81, 18.053], [9.262, 5.793, 23.311], [0.804, 7.545, 16.146], [0.513, 8.376, 22.211], [2.264, 4.539, 21.733], [8.534, 5.161, 16.025], [10.466, 2.57, 14.539], [3.766, 9.47, 15.97], [7.316, 10.141, 12.586], [4.456, 0.972, 13.957], [7.787, 0.655, 19.175], [3.909, 7.401, 17.588], [6.206, 7.438, 14.568], [1.999, 6.044, 18.015], [5.011, 4.555, 13.502], [4.169, 2.277, 16.211], [3.606, 3.83, 14.875], [0.527, 9.96, 11.988], [1.684, 9.891, 16.222], [6.575, 9.874, 14.813], [9.303, 5.988, 17.903], [0.365, 1.183, 16.412], [0.122, 4.9, 15.421]]}, "structure_after_r2SCAN": {"cell_angstrom": [10.5, 10.5, 29.0], "elements": "O O O O Si O O Si O Si O Si O O O O O Si Si O O Si Si Si O Si O O O Si O O O Si Si O O O Si O Si O O Si O Si O O Si O O O O O Si O O O O O O Si O Si Si O O O Si O O Si O O Hf O O O O O Hf O Hf Hf O O O Hf Hf O Hf Hf O O Hf Hf O O O O O O O O O Hf O O Hf Hf O O O O O O O Hf O O O Hf Hf Hf O Hf Hf O O O Hf O O O Hf O O O Hf O Hf O Hf O Lu Sr O Sr O O Sr Sr O O O Lu Lu Lu O O O O", "tags": "111010101100111010101010011111110101000001110000000000011001110011110001112212122212112122222111111122121221212212112121112111222212211221112122111111111111111111", "positions_angstrom": [[2.156, 7.183, 9.831], [7.482, 7.716, 9.93], [9.462, 3.852, 10.929], [5.884, 2.443, 5.528], [9.827, 2.295, 10.733], [0.564, 1.267, 5.443], [4.978, 3.083, 11.123], [8.22, 1.629, 8.328], [9.163, 5.991, 9.158], [2.495, 5.658, 10.234], [4.979, 0.571, 7.294], [3.121, 4.092, 7.711], [6.513, 8.051, 12.266], [0.852, 9.432, 9.932], [1.057, 7.073, 13.389], [8.508, 2.124, 5.288], [8.977, 6.81, 14.179], [9.2, 8.319, 5.905], [1.814, 8.561, 9.003], [8.0, 7.351, 5.299], [5.493, 0.687, 10.028], [5.835, 0.018, 8.546], [6.296, 7.153, 10.974], [1.862, 1.843, 8.805], [3.276, 1.653, 5.659], [4.481, 8.122, 8.86], [8.518, 1.747, 9.909], [3.303, 4.953, 9.035], [3.263, 0.979, 11.662], [1.604, 6.463, 14.852], [1.009, 5.033, 10.336], [9.649, 6.382, 11.687], [7.012, 6.582, 7.576], [9.92, 5.379, 10.468], [3.934, 6.487, 6.198], [3.316, 9.228, 9.022], [9.583, 1.3, 7.525], [5.411, 6.386, 5.504], [4.66, 1.943, 6.478], [0.157, 7.94, 5.256], [6.974, 6.236, 5.975], [2.567, 2.598, 13.762], [3.289, 1.943, 9.459], [4.934, 4.606, 11.81], [1.915, 0.639, 7.714], [9.534, 1.0, 5.921], [1.792, 3.168, 7.843], [2.84, 7.321, 5.339], [8.152, 7.243, 8.536], [7.395, 0.229, 8.14], [2.162, 9.77, 5.453], [4.149, 7.168, 7.64], [7.429, 4.682, 5.657], [3.195, 5.057, 6.423], [1.643, 8.293, 5.836], [2.107, 0.023, 13.708], [4.86, 7.428, 10.246], [9.048, 9.944, 5.654], [7.467, 2.858, 7.57], [6.168, 5.531, 11.212], [3.454, 5.301, 11.502], [4.317, 1.703, 10.631], [4.41, 3.12, 7.567], [1.981, 0.748, 6.068], [3.214, 1.181, 13.298], [0.687, 1.901, 9.915], [5.79, 8.946, 8.451], [9.959, 1.382, 12.08], [7.337, 3.072, 5.962], [9.196, 7.953, 7.508], [1.437, 8.235, 7.433], [9.977, 7.287, 13.001], [3.158, 6.04, 14.861], [1.22, 8.715, 19.801], [2.997, 0.661, 23.002], [1.244, 7.059, 23.427], [9.799, 8.877, 12.595], [3.0, 9.907, 21.418], [3.147, 0.956, 17.676], [6.498, 9.915, 21.415], [9.996, 0.662, 23.0], [6.497, 7.388, 21.616], [10.026, 10.028, 19.363], [6.497, 0.664, 22.999], [8.26, 3.478, 19.678], [8.552, 3.201, 15.848], [6.497, 2.138, 21.609], [5.689, 0.582, 15.423], [8.248, 8.501, 21.898], [8.248, 4.619, 23.372], [6.497, 5.914, 23.004], [1.248, 3.247, 21.9], [4.748, 4.618, 23.375], [1.313, 3.504, 19.743], [8.123, 2.498, 17.721], [1.423, 2.224, 17.956], [6.749, 8.823, 17.682], [4.864, 5.98, 19.175], [6.456, 3.658, 17.804], [3.012, 3.542, 17.697], [1.247, 4.617, 23.372], [9.998, 7.383, 21.606], [9.967, 8.757, 17.797], [8.25, 7.061, 23.426], [8.239, 8.824, 19.801], [8.248, 3.251, 21.898], [2.997, 7.38, 21.612], [8.121, 6.05, 19.398], [4.746, 8.499, 21.902], [10.045, 4.775, 19.307], [8.247, 9.869, 23.374], [1.246, 9.867, 23.369], [6.458, 1.058, 17.404], [2.997, 2.13, 21.611], [1.142, 0.75, 19.275], [4.762, 8.867, 19.673], [4.745, 7.06, 23.43], [4.757, 2.323, 18.0], [9.998, 2.133, 21.611], [10.117, 3.299, 17.865], [4.707, 3.508, 19.76], [2.997, 4.96, 19.248], [4.746, 3.25, 21.9], [6.447, 4.876, 19.401], [7.451, 6.494, 16.564], [3.134, 10.122, 19.32], [2.997, 5.91, 23.004], [6.496, 4.666, 21.417], [4.746, 1.81, 23.426], [4.748, 9.868, 23.376], [6.544, 10.122, 19.169], [8.246, 1.812, 23.424], [9.995, 9.911, 21.416], [4.894, 0.843, 19.44], [8.31, 7.542, 18.058], [9.998, 4.66, 21.414], [1.247, 1.808, 23.43], [1.146, 6.016, 19.611], [1.202, 7.413, 18.067], [2.649, 8.916, 17.786], [9.997, 5.913, 22.998], [1.34, 7.743, 15.876], [1.248, 8.496, 21.898], [2.999, 4.659, 21.419], [9.115, 5.311, 15.796], [10.605, 2.519, 14.488], [4.447, 9.612, 15.732], [7.602, 10.226, 12.146], [4.753, 0.998, 13.667], [8.514, 0.774, 18.848], [4.636, 7.556, 17.353], [6.791, 7.857, 14.62], [2.722, 6.189, 17.704], [5.136, 4.428, 13.375], [4.815, 2.443, 15.929], [3.774, 3.985, 14.854], [0.833, 10.126, 11.901], [2.277, 9.964, 15.961], [7.177, 10.264, 14.46], [9.976, 6.132, 17.632], [0.918, 1.21, 16.281], [0.681, 5.1, 15.108]]}, "run_times": ["melt and quench of 2 cells with the learned potential PET-MAD, 64 runs (162 atoms): 1,963 to 6,374 s each on 4 vCPUs (AMD EPYC, Intel Xeon).", "r²SCAN relaxation, 128 runs (162 atoms): 132 to 959 s each on 16 vCPUs (AMD EPYC, Intel Xeon).", "HSE06 single point, 4 runs (162 atoms): 443 to 1,154 s each on 16 vCPUs (AMD EPYC, Intel Xeon)."]}